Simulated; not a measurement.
{"title": "The residual resistivity of RhAl (CsCl type) with Ti on sites of Al, 2.8 for each 100 of all its sites, which is 6% of its Al sites", "composition, at.%": {"Rh": 50.0, "Al": 47.2, "Ti": 2.8}, "the perfect crystal": "RhAl (CsCl type), Pm-3m (221)", "series": ["The residual resistivity of RhAl (CsCl type) with Ti on sites of Al", "The residual resistivity of RhAl (CsCl type) with defects, about 3 for each 100 of all the crystal's sites", "The residual resistivity of aluminides with Ti on sites of Al, about 3 for each 100 of all the crystal's sites"], "method": "The Kubo–Greenwood formula, summed by our own script on the levels and velocities of plane-wave PAW DFT in VASP 6.6.1, in r²SCAN, PBEsol and LDA, all on structures that PBEsol relaxed at 400 eV on 2×2×2 k-points. Each method has one self-consistent run on each cell, on 8 other inequivalent k-points, at 400 eV, with a Gaussian smearing of 0.1 eV and the PBE PAW datasets Al, Ti_pv and Rh. The runs have no spin, and no moments were tried. A periodic cell conducts perfectly by itself, so each one's conductivity, as a mean over directions, was summed with an added scattering rate η of 0.1 to 0.5 eV (a Lorentzian's half width), and fitted to 1/(ρ + aη) + cη. The result is the cells' mean ρ, and the extrapolation is our own. The atoms are at rest, so it leaves out phonons, as well as grain boundaries, surfaces, spin–orbit coupling and localisation beyond the cell.", "structures found by": "Three supercells of different shapes each had 106 Rh and 106 Al sites. In each, 6 random Al atoms were replaced by Ti. Each cell was shaken and relaxed on the learned potential PET-MAD, and PBEsol then relaxed its atoms and its cell. The disorder is frozen in, and wasn't annealed. We didn't calculate whether the crystal would hold so much, or would hold it in this form, so a real film may instead have other defects, clusters or a second phase.", "our tests": "We compared about 680 of our results with about 3 defects for each 100 sites, in PBEsol, with the dilute limit by another method and program, which they needn't match exactly. In hosts with ample carriers, about 530 defects with no spin gave a median of 0.99 times that limit, with four fifths between 0.78 and 1.22 times, and all between 0.3 and 2.5. Another 70 weak scatterers, whose limit is under 5 µΩ·cm, gave 0.8 to 2.3 times, and 34 that were run with spin 0.2 to 1.9. In semimetals and other hosts with few carriers, 46 gave 0.1 to 3.3 times. That leaves out the cases that we call unresolved and ten whose guests lay in another place, and no larger amount was compared. The functionals share these errors, so their spread is no bound on them.", "lab check": "This method narrowly passed its lab check on crystals. r²SCAN (or PBEsol, for three with moments) was off by a factor of 1.32 on average, where our limit for passing is 1.35, against the measured residual resistivities of 21 crystals with 2 to 26% of vacancies or solutes. It gave 0.6 to 1.3 times the measured value, but 3.5 times for one nitride whose perfect crystal is unstable. It put in the right order all ten pairs that differ only in amount, and whose measured values differ by over 20%. None had interstitials or exchanged atoms, and none was of NiAl, TiN, Ru, Mo, Rh or Ir.", "doubts": ["Some of these results are doubtful; see the notes after them."], "results": {"r²SCAN": {"the residual resistivity, in µΩ·cm": 39.6, "the same from each cell alone, µΩ·cm": [41.1, 33.8, 43.8], "the same from η of 0.2 to 0.6 eV, µΩ·cm": 54.5, "the same for the perfect crystal, which should give zero, µΩ·cm": 0.7, "states at the Fermi level, per eV and atom": 0.27, "the perfect crystal's states there": 0.23}, "PBEsol": {"the residual resistivity, in µΩ·cm": 40.2, "the same from each cell alone, µΩ·cm": [40.9, 36.0, 43.5], "the same from η of 0.2 to 0.6 eV, µΩ·cm": 54.5, "the same for the perfect crystal, which should give zero, µΩ·cm": 0.7, "states at the Fermi level, per eV and atom": 0.3, "the perfect crystal's states there": 0.25}, "LDA": {"the residual resistivity, in µΩ·cm": 40.7, "the same from each cell alone, µΩ·cm": [41.2, 37.0, 43.8], "the same from η of 0.2 to 0.6 eV, µΩ·cm": 54.9, "the same for the perfect crystal, which should give zero, µΩ·cm": 0.7, "states at the Fermi level, per eV and atom": 0.3, "the perfect crystal's states there": 0.25}}, "the methods' range, as % of their mean": 3, "the resistivity over the number of defects for each 100 of all the sites, µΩ·cm": {"r²SCAN": 14, "PBEsol": 14, "LDA": 14}, "the relaxed cells, in PBEsol": {"density, g/cm³": 8.23, "the perfect crystal's density, g/cm³": 8.22, "swelling over the perfect crystal with as many sites, % by volume (unsure by 0.5 points or more)": 0.9, "the largest principal strain of any cell against the perfect crystal, at equal volumes, % (unsure by up to 2 points)": 0.1, "rms move of the atoms from their sites, Å": 0.01, "shortest and typical distance from an atom of the first element to the nearest of the second, Å": {"Ti–Ti": [3.06, 4.38], "Ti–Al": [2.94, 2.97], "Ti–Rh": [2.56, 2.58], "Al–Al": [2.96, 2.97], "Al–Rh": [2.56, 2.57], "Rh–Rh": [2.96, 2.97]}}, "the first cell": {"vectors, Å": [[0.0, -11.926, 5.956], [2.984, -5.966, -11.918], [14.888, 2.98, 2.974]], "atoms, Å": [["Al", 4.46, -10.45, -7.46], ["Al", 4.47, -16.4, -4.48], ["Al", 4.46, -13.42, -4.47], ["Al", 4.46, -13.42, -1.49], ["Al", 4.46, -10.44, -4.47], ["Al", 4.46, -10.44, -1.48], ["Al", 4.46, -10.44, 1.49], ["Al", 4.46, -10.43, 4.46], ["Al", 4.46, -7.46, -4.47], ["Al", 4.46, -7.46, -1.48], ["Al", 4.46, -7.45, 1.48], ["Al", 4.46, -7.46, 4.46], ["Al", 4.46, -4.46, -7.46], ["Al", 4.47, -4.47, -4.47], ["Al", 4.46, -4.47, -1.48], ["Al", 4.47, -4.48, 1.48], ["Al", 7.45, -10.45, -7.46], ["Al", 4.46, -13.42, 1.48], ["Al", 4.47, -1.48, -1.48], ["Al", 4.46, -1.5, 1.49], ["Al", 7.45, -16.39, -4.48], ["Al", 7.44, -13.42, -4.48], ["Al", 7.45, -13.42, -1.49], ["Al", 7.45, -10.44, -1.48], ["Al", 7.45, -10.44, 1.48], ["Al", 7.45, -7.46, -7.46], ["Al", 7.45, -7.46, -1.48], ["Al", 7.45, -7.45, 1.48], ["Al", 7.46, -7.46, 4.45], ["Al", 10.43, -13.42, -4.48], ["Al", 7.45, -4.47, -7.45], ["Al", 7.45, -4.45, -4.46], ["Al", 7.45, -4.47, -1.49], ["Al", 7.45, -4.48, 1.49], ["Al", 7.45, -4.48, 4.46], ["Al", 7.44, -13.41, 1.49], ["Al", 7.45, -1.5, -1.49], ["Al", 7.45, -1.5, 1.49], ["Al", 10.44, -7.46, -7.46], ["Al", 7.45, -10.43, 7.44], ["Al", 10.44, -13.42, -1.49], ["Al", 10.44, -10.44, -4.48], ["Al", 10.44, -10.44, -1.49], ["Al", 10.43, -10.44, 1.48], ["Al", 10.43, -10.44, 4.46], ["Al", 10.44, -7.46, -4.47], ["Al", 10.43, -7.45, -1.49], ["Al", 10.43, -7.45, 1.48], ["Al", 10.43, -7.45, 4.46], ["Al", 13.42, -13.4, -4.48], ["Al", 10.43, -4.47, -4.47], ["Al", 10.43, -4.47, -1.49], ["Al", 10.43, -4.48, 1.48], ["Al", 10.42, -4.47, 4.46], ["Al", 10.43, -1.5, -4.47], ["Al", 10.43, -1.49, -1.49], ["Al", 10.44, -1.51, 1.48], ["Al", 13.41, -7.46, -7.46], ["Al", 10.43, 1.49, 1.48], ["Al", 13.41, -13.42, -1.5], ["Al", 13.41, -10.44, -4.48], ["Al", 13.41, -10.44, -1.5], ["Al", 13.4, -10.43, 1.48], ["Al", 13.4, -10.43, 4.46], ["Al", 13.41, -7.47, -4.47], ["Al", 13.41, -7.46, -1.5], ["Al", 13.4, -7.46, 1.48], ["Al", 13.4, -7.46, 4.46], ["Al", 13.4, -7.45, 7.44], ["Al", 13.42, -4.48, -7.46], ["Al", 13.4, -4.48, -4.48], ["Al", 13.4, -4.48, -1.5], ["Al", 13.4, -4.48, 1.49], ["Al", 13.4, -4.48, 4.46], ["Al", 16.38, -10.44, -4.48], ["Al", 13.41, -1.49, -4.47], ["Al", 13.39, -1.49, -1.49], ["Al", 13.4, -1.49, 1.49], ["Al", 13.39, -1.5, 4.45], ["Al", 13.39, 1.5, 1.49], ["Al", 16.38, -4.48, -7.46], ["Al", 16.37, -13.41, -1.51], ["Al", 16.38, -10.44, -1.5], ["Al", 16.37, -10.44, 1.48], ["Al", 1.49, -13.41, 1.49], ["Al", 16.38, -7.46, -4.48], ["Al", 16.37, -7.46, -1.49], ["Al", 1.49, -10.44, -1.49], ["Al", 1.49, -10.44, 1.49], ["Al", 1.48, -10.44, 4.46], ["Al", 16.37, -4.48, -4.48], ["Al", 16.38, -4.48, -1.49], ["Al", 1.49, -7.46, -1.49], ["Al", 1.48, -7.46, 1.49], ["Al", 4.46, -13.43, -7.46], ["Al", 16.38, -1.49, -4.48], ["Al", 1.48, -4.47, -1.48], ["Al", 1.48, -4.48, 1.48], ["Al", 1.49, -1.49, -1.49], ["Al", 4.47, -7.46, -10.44], ["Ti", 4.46, -7.46, -7.47], ["Ti", 7.46, -10.48, -4.47], ["Ti", 7.45, -10.44, 4.46], ["Ti", 7.45, -7.43, -4.46], ["Ti", 10.44, -4.47, -7.46], ["Ti", 1.48, -4.47, -4.46], ["Rh", 14.88, -2.99, 5.95], ["Rh", 17.87, -14.91, -2.99], ["Rh", 2.98, -14.91, -5.96], ["Rh", 2.98, -14.91, -2.99], ["Rh", 2.98, -11.93, -5.96], ["Rh", 2.98, -11.93, -2.98], ["Rh", 2.98, -11.92, 0.0], ["Rh", 2.98, -11.93, 2.98], ["Rh", 2.97, -8.96, -8.95], ["Rh", 2.97, -8.96, -5.96], ["Rh", 2.98, -8.95, -2.97], ["Rh", 2.97, -8.95, 0.0], ["Rh", 2.97, -8.94, 2.97], ["Rh", 2.97, -5.96, -8.95], ["Rh", 2.98, -5.96, -5.96], ["Rh", 2.98, -5.97, -2.97], ["Rh", 2.97, -5.97, 0.0], ["Rh", 2.97, -5.97, 2.97], ["Rh", 2.98, -2.98, -5.96], ["Rh", 2.98, -2.97, -2.97], ["Rh", 2.98, -2.98, 0.0], ["Rh", 2.97, 0.0, 0.0], ["Rh", 5.95, -14.91, -5.97], ["Rh", 5.96, -14.91, -2.99], ["Rh", 5.95, -11.94, -5.97], ["Rh", 5.95, -11.94, -2.97], ["Rh", 5.95, -11.93, 0.0], ["Rh", 5.95, -11.93, 2.97], ["Rh", 5.96, -8.96, -8.95], ["Rh", 5.96, -8.96, -5.95], ["Rh", 5.96, -8.95, -2.98], ["Rh", 5.95, -8.95, 0.0], ["Rh", 5.95, -8.94, 2.97], ["Rh", 5.95, -8.94, 5.95], ["Rh", 5.96, -5.96, -8.95], ["Rh", 5.96, -5.95, -5.96], ["Rh", 5.95, -5.95, -2.97], ["Rh", 5.96, -5.96, 0.0], ["Rh", 5.96, -5.97, 2.97], ["Rh", 5.96, -2.97, -5.96], ["Rh", 5.95, -2.98, -2.97], ["Rh", 5.96, -2.98, 0.0], ["Rh", 5.96, -2.99, 2.97], ["Rh", 5.95, -0.01, 0.0], ["Rh", 8.94, -14.9, -2.99], ["Rh", 8.95, -11.94, -5.97], ["Rh", 8.95, -11.94, -2.98], ["Rh", 8.94, -11.93, 0.0], ["Rh", 8.94, -11.93, 2.97], ["Rh", 8.94, -8.95, -5.96], ["Rh", 8.94, -8.95, -2.98], ["Rh", 8.94, -8.94, 0.0], ["Rh", 8.94, -8.94, 2.96], ["Rh", 8.95, -8.94, 5.96], ["Rh", 8.93, -5.97, -8.95], ["Rh", 8.94, -5.96, -5.96], ["Rh", 8.95, -5.95, -2.97], ["Rh", 8.94, -5.96, 0.0], ["Rh", 8.94, -5.96, 2.97], ["Rh", 8.94, -2.97, -5.96], ["Rh", 8.94, -2.98, -2.98], ["Rh", 8.94, -2.99, 0.0], ["Rh", 8.94, -2.99, 2.97], ["Rh", 8.95, -0.01, 0.0], ["Rh", 11.93, -14.9, -3.0], ["Rh", 11.92, -11.93, -5.97], ["Rh", 11.92, -11.93, -2.99], ["Rh", 11.92, -11.93, 0.0], ["Rh", 11.91, -11.93, 2.97], ["Rh", 11.92, -8.95, -5.97], ["Rh", 11.92, -8.95, -2.98], ["Rh", 11.92, -8.95, -0.01], ["Rh", 11.91, -8.94, 2.97], ["Rh", 11.91, -8.94, 5.95], ["Rh", 11.93, -5.97, -8.95], ["Rh", 11.92, -5.97, -5.96], ["Rh", 11.92, -5.97, -2.98], ["Rh", 11.92, -5.97, -0.01], ["Rh", 11.91, -5.97, 2.97], ["Rh", 11.91, -5.96, 5.95], ["Rh", 11.93, -2.98, -5.96], ["Rh", 11.92, -2.98, -2.98], ["Rh", 11.92, -2.99, 0.0], ["Rh", 11.91, -2.99, 2.97], ["Rh", 11.92, 0.0, 0.0], ["Rh", 11.91, 0.0, 2.97], ["Rh", 14.89, -14.91, -2.99], ["Rh", 14.89, -11.92, -2.99], ["Rh", 14.89, -11.92, -0.01], ["Rh", 14.88, -11.92, 2.97], ["Rh", 14.89, -8.95, -5.97], ["Rh", 14.89, -8.95, -2.99], ["Rh", 14.89, -8.95, -0.01], ["Rh", 14.89, -8.94, 2.97], ["Rh", 14.88, -8.94, 5.95], ["Rh", 14.89, -5.97, -5.97], ["Rh", 14.89, -5.97, -2.99], ["Rh", 14.89, -5.97, -0.01], ["Rh", 14.89, -5.97, 2.97], ["Rh", 14.88, -5.97, 5.95], ["Rh", 14.89, -2.98, -5.97], ["Rh", 14.88, -2.99, -2.99], ["Rh", 14.88, -2.99, 0.0], ["Rh", 14.88, -2.99, 2.97], ["Rh", 14.88, 0.01, 0.0], ["Rh", 14.88, 0.0, 2.97]]}, "notes_on_the_results": {"doubts": ["In r²SCAN, PBEsol and LDA a higher range of η moves the value by over 20%."]}, "run_times": ["relaxations with the learned potential PET-MAD, and not DFT, 4 runs (212 atoms): 25 to 36 s each on 4 vCPUs (AMD EPYC).", "PBEsol relaxation, in VASP, 4 runs (212 atoms): 643 to 1,745 s each on 32 vCPUs (AMD EPYC, Intel Xeon).", "r²SCAN single point with optical matrix elements, in VASP, 6 runs (212 atoms): 1,139 to 2,571 s each on 32 vCPUs (AMD EPYC, Intel Xeon).", "PBEsol single point with optical matrix elements, in VASP, 6 runs (212 atoms): 793 to 2,042 s each on 32 vCPUs (AMD EPYC, Intel Xeon).", "LDA single point with optical matrix elements, in VASP, 6 runs (212 atoms): 850 to 1,759 s each on 32 vCPUs (AMD EPYC, Intel Xeon)."]}